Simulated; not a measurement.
{"formula": "BaMoO4", "space_group": "I4_1/a", "property": "the elastic constants, and the bulk, shear and Young's moduli", "method": {"name": "small strains, starting from the crystal as relaxed in r²SCAN", "program": "our DFT code", "run_in": "r²SCAN", "as_run": ["Our DFT code strained the relaxed crystal, in r²SCAN."], "in_general": "The cell is strained slightly along each independent direction, its atoms are relaxed, and the elastic constants are read from the stresses, in the ground state's own method and magnetic order. The moduli are Hill's means for a dense polycrystal at 0 K. They say how a perfect crystal gives at first, and nothing of when it yields or breaks. Our DFT code, VASP or ABINIT gives the forces and stresses, and our own scripts fit the constants to them. Outside our DFT code they also relax the atoms, and they correct VASP's stress for its cutoff."}, "notes": ["Our DFT code strained the relaxed crystal, in r²SCAN."], "structure": {"origin_choice": 2, "cell": {"a": 5.615, "c": 12.761}, "sites": [["Ba", "4a", 0, 0.25, 0.125], ["Mo", "4b", 0, 0.25, 0.625], ["O", "16f", 0.1209, 0.0177, 0.7025]], "relaxed_in": "r²SCAN", "starting_structure": "a measured one from the Crystallography Open Database"}, "values": {"bulk_modulus_in_GPa": 63, "shear_modulus_in_GPa": 26, "Young's_modulus_in_GPa": 68}, "notes_on_the_results": {"notes": ["Elastic constants in GPa (atoms relaxed under strains of about 1%, x along a and y in the plane of a and b): C₁₁ = 97.7, C₁₂ = 56.3, C₁₃ = 45.0, C₃₃ = 86.0, C₄₄ = 28.6, C₆₆ = 34.0, C₁₆ = −11.5.", "A polycrystal, by Hill's mean: bulk modulus 63.4 GPa, shear modulus 25.7 GPa, Young's modulus 67.9 GPa, Poisson's ratio 0.32."]}, "run_times": {"this_calculation": ["Our DFT code, r²SCAN relaxation in a fixed cell for the elastic constants, 5 runs (12 atoms, 5×5×5 k-mesh): from 10 s (3 steps) to 30 s (6 steps) on 16 vCPUs (AMD EPYC), summing to 91 s."]}}